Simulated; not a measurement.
{"formula": "K2PtF8", "space_group": "C2/m", "property": "relaxed structure and formation energy", "method": {"name": "r²SCAN", "program": "our DFT code", "known_error": "On oxides and halides in our tests, it missed measured formation enthalpies by 0.07 eV per atom and volumes by 1% on average. Its competing phases and elements may have used any of our builds. Put on one zero, their energies agreed within 0.13 meV per atom in nine of ten, but about one magnetic run in fifty ended in another state."}, "notes": ["DFT took every step of the relaxation. No distortion of lower symmetry was looked for, except any that an order of spins or orbitals brings, so the crystal may be unstable against one.", "The values with spin–orbit coupling rest on a further run, with no atom moved and the spins started along c. All the others leave it out. In our tests on six compounds, our DFT code and VASP differed by 0.01 eV per atom on average in the coupling's effect on the formation energy.", "The hull is built from a list of measured and predicted phases of these elements, in the same method. Most of those were relaxed by a learned potential and then loosely by DFT, which in a few left the potential's cell as it was.", "In our tests the cohesive energies of 22 transition metals missed by 0.4 eV per atom on average, and a compound carries its elements' errors in proportion.", "A label such as F1 counts that element's sites, in the structure's order.", "The formation energy is relative to bcc K, fcc Pt and F₂ molecules.", "Our list of phases has no other structure of this formula, so none was compared.", "Its gap is called direct or indirect in the zone of the magnetic cell, which is twice as large as the crystal's primitive cell and folds its bands.", "The magnetic orders were compared without spin–orbit coupling, which is strong on Pt, and can change which is lowest.", "r²SCAN can choose the wrong magnetic order, or give one to a crystal that really has none."], "caution": "Some of these results are doubtful; see the notes after them.", "values": {"formation_energy_eV_per_atom": -1.929, "energy_above_hull_meV_per_atom": 37, "cohesive_energy_eV_per_atom": 3.24, "band_gap_eV": 0.26, "gap_is_direct": true, "least_direct_gap_eV": 0.26, "density_g_per_cm3": 3.58, "volume_Å3_per_atom": 17.92, "magnetic_order": "antiferromagnetic", "kind_of_order_is_decided_in_this_method": false, "net_moment_μB_per_formula_unit": 0.0, "formation_energy_with_spin_orbit_eV_per_atom": -1.96, "band_gap_with_spin_orbit_eV": 0.31, "dimensions_of_bonding": 3, "is_polar": false, "nearest_neighbours_Å": {"Pt–F": 1.87, "F–F": 1.98, "K–F": 2.6}, "neighbours": {"K": "8 F at 2.60 to 2.80 Å", "Pt": "6 F (2 at 1.87 and 4 at 1.91 Å) [PtF₆ octahedron]", "F1": "1 Pt at 1.87 Å and 1 K at 2.70 Å", "F2": "1 F at 1.98 Å and 3 K (1 at 2.60, 1 at 2.61 and 1 at 2.69 Å)", "F3": "1 Pt at 1.91 Å and 2 K at 2.72 and 2.80 Å"}, "shortest_distances_of_other_pairs_Å": {"K–K": 3.7, "K–Pt": 3.85}, "lowest_mixture_of_other_formulas": [{"formula": "KPtF6", "space_group": "R-3", "share_of_atoms": 0.485, "formation_energy_eV_per_atom": -1.929, "structure_is_from": "our own calculations"}, {"formula": "K2PtF6", "space_group": "P-3m1", "share_of_atoms": 0.273, "formation_energy_eV_per_atom": -2.384, "structure_is_from": "the Materials Project"}, {"formula": "KF3", "space_group": "Pnma", "share_of_atoms": 0.242, "formation_energy_eV_per_atom": -1.571, "structure_is_by_analogy": true}], "energy_above_that_mixture_meV_per_atom": 37, "lower_form_from_a_second_start": {"space_group": "C2/m", "cell": {"a": 12.337, "b": 5.882, "c": 6.618, "beta": 131.18}, "sites": [["K", "4i", 0.2557, 0, 0.7567], ["Pt", "2a", 0, 0, 0], ["F", "4i", 0.1697, 0, 1.0352], ["F", "4i", 0.4244, 0, 0.3921], ["F", "8j", 0.0849, 0.231, 0.2766]]}}, "structure": {"cell": {"a": 11.014, "b": 7.98, "c": 4.914, "beta": 114.12}, "sites": [["K", "4i", 0.3316, 0, 0.695], ["Pt", "2a", 0, 0, 0], ["F", "4i", 0.1046, 0, 0.78], ["F", "4i", 0.4296, 0, 0.2948], ["F", "8j", 0.1162, 0.1653, 0.2551]], "relaxed_in": "r²SCAN", "before_relaxation": {"source": "a calculated one from the Alexandria database", "space_group": "C2/m", "cell": {"a": 11.179, "b": 8.118, "c": 5.043, "beta": 114.03}, "sites": [["K", "4i", 0.3296, 0, 0.6928], ["Pt", "2a", 0, 0, 0], ["F", "4i", 0.1054, 0, 0.7811], ["F", "4i", 0.4304, 0, 0.2981], ["F", "8j", 0.1153, 0.1667, 0.2516]]}}, "notes_on_the_results": {"notes": ["A second start reached a lower form with another magnetic state, so the kind of order isn't decided.", "Started from a learned potential's guess instead, DFT relaxes the crystal into another form, with space group C2/m and 16.43 Å³ per atom, which is 4 meV per atom lower. That form has no moments.", "Neighbours in that form: K has 8 F (5 at 2.64 to 2.75 and 3 at 3.12 to 3.24 Å) [2 more F at 3.42 Å]. Pt has 6 F (4 at 1.94 and 2 at 1.95 Å) [PtF₆ octahedron]. F1 has 1 Pt at 1.95 Å and 3 K (1 at 2.66 and 2 at 3.12 Å). F2 has 1 F at 1.42 Å and 1 K at 3.24 Å. F3 has 1 Pt at 1.94 Å and 2 K at 2.64 and 2.75 Å. The shortest K–Pt distance is 3.73 Å.", "The other values and the later notes are of the crystal, and not of that form.", "Spin–orbit coupling changes the gap by at most a third, and on average narrows the direct gaps by under a third of the least one, so the bands are taken not to be inverted by it.", "Without a U, the gap in r²SCAN of a compound with moments on an open d shell can be several times too narrow.", "By the formula's charges, its Pt has four 5d electrons, and in an octahedron spin–orbit coupling usually leaves such an ion with no moment (J = 0). So the real crystal may well have no moments on Pt, and no order of them. In our tests K₂OsBr₆ and Ba₂YIrO₆ kept their moments even with the coupling, though both are really non-magnetic (Warzanowski et al., doi:10.1103/PhysRevB.108.125120, 2023; and Hammerath et al., arXiv:1707.06027, 2017)."]}, "run_times": {"relaxation_and_ground_state": ["The learned potential PET-MAD, first guess at the structure, which DFT may not use (11 atoms): 14 s on 4 vCPUs (AMD EPYC).", "Our DFT code, r²SCAN single point, 7 runs (11 atoms): from 10 s (48 k-points, spin-polarised) to 24 s (126 k-points, spin-polarised, light settings) on 4 vCPUs (Intel Xeon), summing to 2.1 min.", "Our DFT code, r²SCAN single point, 10 runs (spin-polarised): from 15 s (22 atoms, 54 k-points, light settings) to 2.1 min (22 atoms, 288 k-points) on 16 vCPUs (Intel Xeon), summing to 6.8 min.", "Our DFT code, r²SCAN relaxation (11 atoms, 48 k-points, 7 steps): 15 s on 4 vCPUs (Intel Xeon).", "Our DFT code, r²SCAN relaxation, 3 runs (11 atoms): from 17 s (75 k-points, spin-polarised, 5 steps) to 30 s (224 k-points, spin-polarised, 5 steps) on 16 vCPUs (Intel Xeon), summing to 64 s.", "Our DFT code, r²SCAN single point with band energies, 3 runs (22 atoms, spin-polarised): from 32 s (36 k-points, bands at 14 k-points) to 3.2 min (288 k-points, bands at 214 k-points) on 16 vCPUs (Intel Xeon), summing to 6.0 min.", "Our DFT code, r²SCAN+SOC single point with band energies, 2 runs (22 atoms, 36 k-points): 89 s (bands at 14 k-points) and 2.2 min (with a search for the band edges over many further k-points) on 16 vCPUs (Intel Xeon).", "Together these used 4.8 vCPU-hours."]}}